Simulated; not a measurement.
{"formula": "Hf6RuN", "space_group": "P-1", "property": "plasma frequency and Fermi velocity", "method": {"name": "r²SCAN", "program": "The DFT code and BoltzTraP2 26.3.1", "known_error": "In our tests on 28 metals, its plasma frequencies missed the measured ones by 13% in the median and were mostly too high, most of all in the magnets Fe and FeSn, at 1.7 and 2.6 times the measured."}, "notes": ["BoltzTraP2 interpolated the bands from 2018 irreducible k-points. The sums over the Fermi surface are at 300 K, without spin–orbit coupling. The plasma frequency is Drude's, unscreened. All electrons are taken to have one mean free path λ, which isn't calculated. Correlations that make electrons heavier are left out."], "structure": {"cell": {"a": 5.004, "b": 5.671, "c": 5.788, "alpha": 97.03, "beta": 113.79, "gamma": 91.38}, "sites": [["Hf", "2i", 0.1102, 0.6366, 0.2394], ["Hf", "2i", 0.2598, 0.1712, 0.5159], ["Hf", "2i", 0.4379, 0.7106, 0.8418], ["Ru", "1a", 0, 0, 0], ["N", "1h", 0.5, 0.5, 0.5]], "relaxed_in": "r²SCAN", "starting_structure": "a calculated one from the Alexandria database"}, "values": {"plasma_frequency_eV": 2.55, "rms_fermi_velocity_1e5_m_per_s": 3.23, "resistivity_times_mean_free_path_1e-16_ohm_m2": 26.0, "lowest_plasma_frequency_eV": 2.19, "highest_plasma_frequency_eV": 3.03, "resistivity_times_mean_free_path_along_best_axis_1e-16_ohm_m2": 18.4, "resistivity_times_mean_free_path_along_worst_axis_1e-16_ohm_m2": 34.8}, "ground_state": {"method": "r²SCAN", "program": "dft", "energy_above_hull_meV_per_atom": 94, "magnetic_order": "none"}, "notes_on_the_results": {"notes": ["The plasma frequency is 3.03 eV at 24° from [101], 2.34 at 10° from [11−1] and 2.19 at 10° from [1−10], with a root mean square of 2.55. On their own k-mesh, these sums have 0.44 states per eV and atom at the Fermi level.", "The resistivity times λ is 18.4 × 10⁻¹⁶ Ω m² at 20° from [101], 31.0 at 6° from [11−1] and 34.8 at 9° from [1−10], with a harmonic mean of 26.0."]}, "run_times": {"this_property": ["r²SCAN single point with band energies, 5 runs (8 atoms, 336 k-points): from 22 s (bands at 260 k-points) to 88 s (bands at 2,018 k-points) on 16 vCPUs (Intel Xeon), summing to 3.8 min.", "BoltzTraP2, band interpolation and Boltzmann transport, 3 runs (8 atoms, 6 bands): from 3 s (260 irreducible k-points) to 15 s (2,018 irreducible k-points) on 4 vCPUs (Intel Xeon), summing to 22 s.", "Together these used 61 vCPU-minutes."]}}